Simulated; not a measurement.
{"formula": "CaPdBN", "space_group": "P4/nmm", "property": "surface energy and work function", "of": {"face": "(1 0 1)", "termination": "Ca, with Pd at 0.54 Å beneath it as cut"}, "method": {"name": "r²SCAN on a slab", "program": "dft", "known_error": "In our r²SCAN tests, work functions were 0.2 eV too low on average and up to 0.7 (37 faces of 16 crystals), and five elements' mean surface energies within 21% of measurement; compounds' are untested."}, "notes": ["The surface stress is rough: in our test on one face of a metal, it went from 0.8 to 1.9 N/m with the mesh and the thickness.", "The cut breaks 12.5 Ca–N (2.66 Å), 6.3 Pd–B (2.27 Å) and 6.3 Pd–Pd (2.66 Å) bonds per nm², for the two new faces together.", "The slab is bare and stoichiometric. A learned potential (PET-OMat) chose its cut and starting positions, from which r²SCAN relaxed it. A reconstruction may have been missed, and no other thickness was tried."], "caution": "The crystal's structure or ground state is in some doubt; see the notes after the results.", "values": {"surface_energy_J_per_m2": 1.39, "work_function_eV": 2.57, "tensile_surface_stress_averaged_over_directions_N_per_m": 1.3, "outer_atoms_move_out_from_slab_middle_A": {"Ca": -0.38}}, "structure": {"origin_choice": 2, "cell": {"a": 3.76, "c": 7.617}, "sites": [["Ca", "2c", 0.25, 0.25, 0.3414], ["Pd", "2a", 0.75, 0.25, 0], ["B", "2c", 0.25, 0.25, 0.8323], ["N", "2c", 0.25, 0.25, 0.6538]], "relaxed_in": "r²SCAN", "starting_structure": "a calculated one from the Materials Cloud three-dimensional crystals database, as copied in the data set Massive Atomic Diversity", "slab": {"atoms": 32, "thickness_A": 13.5, "surface_cell": {"a": 3.76, "b": 8.49, "gamma": 90.0}}}, "ground_state": {"method": "r²SCAN", "program": "dft", "energy_above_hull_meV_per_atom": 11, "magnetic_order": "none"}, "notes_on_the_results": {"notes": ["The remaining notes are on the crystal's structure and ground state.", "The ground state's bands, in r²SCAN, touch or overlap only slightly, and that functional can close a real gap."]}, "run_times": {"this_property": ["The learned potential PET-OMat, first guess at the structure, which DFT may not use (8 atoms): 8 s on 4 vCPUs (AMD EPYC).", "The learned potential PET-OMat, screening and relaxations of candidate slabs, 3 runs (at most 112 atoms): from 32 s (1 face) to 3.6 min (13 faces) on 16 vCPUs (AMD EPYC), summing to 5.1 min.", "r²SCAN relaxation in a fixed cell, 3 runs (cell with vacuum): from 9 s (16 atoms, 100 k-points, 4 steps) to 71 s (32 atoms, 50 k-points, 5 steps) on 16 vCPUs (Intel Xeon), summing to 1.9 min.", "r²SCAN single point, 4 runs: from 22 s (8 atoms, 2,025 k-points) to 72 s (8 atoms, 2,100 k-points) on 4 vCPUs (Intel Xeon), summing to 3.0 min.", "r²SCAN single point, 2 runs (cell with vacuum): 59 s (24 atoms, 120 k-points) and 68 s (32 atoms, 105 k-points) on 16 vCPUs (Intel Xeon).", "r²SCAN single point with band energies (16 atoms, 225 k-points, bands at 23 k-points, cell with vacuum): 19 s on 16 vCPUs (Intel Xeon).", "Together these used 2.7 vCPU-hours.", "These runs were for 3 cuts of its faces together."]}}